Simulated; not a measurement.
{"formula": "BaPtP2", "space_group": "P2/m", "property": "band gap", "method": {"name": "HSE06, without phonons or spin–orbit coupling, but for the values that name the coupling", "program": "dft", "known_error": "In our tests HSE06 closed several narrow gaps, of up to 0.3 eV, and an optical one of 0.75 eV. A zero can also be false where the real crystal has a lower symmetry."}, "values": {"band_gap_eV": 0.0, "band_gap_with_spin_orbit_eV": 0.0}, "structure": {"cell": {"a": 4.583, "b": 3.919, "c": 5.282, "beta": 98.8}, "sites": [["Ba", "1a", 0, 0, 0], ["Pt", "1g", 0.5, 0, 0.5], ["P", "2n", 0.2359, 0.5, 0.5998]], "relaxed_in": "r²SCAN", "starting_structure": "a calculated one from the Alexandria database"}, "ground_state": {"method": "r²SCAN", "program": "dft", "energy_above_hull_meV_per_atom": 47, "band_gap_eV": 0.0, "band_gap_with_spin_orbit_eV": 0.0, "magnetic_order": "none"}, "notes_on_the_results": {"notes": ["When HSE06 is made self-consistent with spin–orbit coupling, there is still no gap."]}, "run_times": {"this_property": ["HSE06 single point with band energies (4 atoms, 160 k-points, bands at 6 k-points): 14 s on 16 vCPUs (AMD EPYC).", "r²SCAN+SOC single point with band energies (4 atoms, 280 k-points, with a search for the band edges over many further k-points): 12 s on 16 vCPUs (AMD EPYC).", "HSE06+SOC single point with band energies (4 atoms, 160 k-points, bands at 2 k-points): 67 s on 16 vCPUs (AMD EPYC).", "Together these used 25 vCPU-minutes."]}}